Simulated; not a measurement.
{"formula": "Na3Bi2PuTe6", "space_group": "C2/m", "property": "effective masses", "method": {"name": "r²SCAN+rVV10 without spin–orbit coupling or phonons, as the bare bands' conductivity masses, averaged over each edge's carriers at 300 K", "program": "The DFT code and BoltzTraP2 26.3.1"}, "notes": ["A carrier's mass is the harmonic mean over directions.", "The distance to the next band is the least at one k-point, among the states within 0.1 eV of the edge.", "A density-of-states mass is that of one band with both spins which would hold as many carriers.", "The moments are held in their order, which a real crystal may have lost at 300 K. Another order, even of nearly the same energy, can halve or double a heavy mass.", "In reality an actinide's 5f bands are much changed by spin–orbit coupling and by correlation, which are left out, so the figures for any edge that is made of them are only a rough guide.", "Coordinates of k are in the reciprocal axes of the conventional cell.", "The remaining notes are on the crystal's structure and ground state.", "A partly filled 5f shell has several states in r²SCAN, and a calculation can end in one that is up to 0.1 eV per atom above the lowest, with another gap and another ranking of the magnetic orders.", "With moments on an open 5f shell, the gap in r²SCAN+rVV10 was typically one to two thirds of HSE06's in our tests, both without spin–orbit coupling, which may narrow them.", "With spin–orbit coupling a gap in r²SCAN+rVV10 is usually too narrow, so it needn't be nearer the real one than the gap without.", "r²SCAN+rVV10 can choose the wrong magnetic order, or give one to a crystal that really has none."], "caution": "Some of these results are doubtful; see the notes after them.", "structure": {"cell": {"a": 7.74, "b": 13.431, "c": 7.911, "beta": 109.06}, "sites": [["Na", "2a", 0, 0, 0], ["Na", "4g", 0, 0.3296, 0], ["Bi", "4h", 0, 0.1663, 0.5], ["Pu", "2d", 0, 0.5, 0.5], ["Te", "4i", 0.2457, 0, 0.7437], ["Te", "8j", 0.2464, 0.3326, 0.7391]], "relaxed_in": "r²SCAN+rVV10", "starting_structure": "a calculated one from the Alexandria database"}, "values": {"electron_mass_mₑ": 14, "electron_masses_by_direction_mₑ": {"at 6° from the normal to the bc plane": 9.1, "along b": 15, "at 6° from c": 24}, "electron_density_of_states_mass_mₑ": 9.7, "effective_density_of_conduction_states_at_300_K_per_cm3": 7.5e+20, "conduction_bottom_at": "zone-boundary point k = (0.5, 0.5, −0.5)", "distance_to_the_next_conduction_band_of_its_spin_eV": 0.0, "distance_to_the_conduction_bottom_of_the_other_spin_eV": 0.81, "hole_mass_mₑ": 9.3, "hole_masses_by_direction_mₑ": {"along b": 7.3, "at 11° from [10−1]": 9.2, "at 10° from [101]": 13}, "hole_density_of_states_mass_mₑ": 4.6, "effective_density_of_valence_states_at_300_K_per_cm3": 2.5e+20, "valence_top_at": "near k = (0.28, 0, −0.11)", "distance_to_the_next_valence_band_of_its_spin_eV": 0.03, "distance_to_the_valence_top_of_the_other_spin_eV": 0.37}, "ground_state": {"method": "r²SCAN+rVV10", "program": "dft", "energy_above_hull_meV_per_atom": 3, "magnetic_order": "ferromagnetic", "kind_of_order_is_decided_in_this_method": false}, "notes_on_the_results": {"notes": ["HSE06 puts the conduction bottom at zone-boundary point k = (0.5, 0.5, 0), so the electrons' masses may differ from these.", "The gap of these bands, 0.91 eV, is well under HSE06's, 2.07, so their edges may be other states than the real ones, or have other shapes.", "The remaining notes are on the crystal's structure and ground state.", "The ground state's moments on plutonium are the spins alone, without the orbital moments that spin–orbit coupling brings. The real moments on plutonium, and their order, may be quite different, or they may vanish.", "The magnetic order is undecided, since the lowest states are too close to rank with confidence.", "The magnetic order is in doubt, since the runs that ranked the orders may have filled the orbitals differently."], "on_the_method": {"known_error": "We have no test on magnets or on bands as narrow as its electrons' and holes', whose masses depend strongly on the functional, and whose real carriers often hop as small polarons."}}, "run_times": {"this_property": ["r²SCAN+rVV10 single point with band energies, 6 runs (12 atoms, 108 k-points, spin-polarised): from 64 s (bands at 46 k-points) to 7.4 min (bands at 320 k-points) on 16 vCPUs, summing to 25 min.", "BoltzTraP2, band interpolation and Boltzmann transport (12 atoms, 8 bands, 536 irreducible k-points): 4 s on 4 vCPUs (AMD EPYC).", "Together these used 6.7 vCPU-hours."]}}